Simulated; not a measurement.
{"formula": "CsK5I6", "space_group": "C2/m", "property": "Bader charges", "method": {"name": "r²SCAN+rVV10, with Bader's analysis of the density", "program": "our DFT code", "known_error": "In our tests on over 100 crystals, our DFT code's and VASP's mean charges of an element differed by 0.01 e in the median, and by about 0.3 e at most, in perchlorates, where our DFT code's match a calculation with all the electrons."}, "notes": ["A Bader charge is not an oxidation state: in a salt it's usually smaller, and in an alloy it also counts how the atoms share the space.", "Our own script averages the atoms' charges, and gives any maximum of the density on a bond between two like atoms of a non-metal or metalloid to those atoms.", "The values leave out spin–orbit coupling.", "The remaining notes are on the crystal's structure and ground state.", "The gap of a halide in r²SCAN+rVV10 is typically 25 to 35% too narrow, by our tests.", "With spin–orbit coupling a gap in r²SCAN+rVV10 is usually too narrow, so it needn't be nearer the real one than the gap without."], "structure": {"cell": {"a": 8.737, "b": 15.12, "c": 8.725, "beta": 109.57}, "sites": [["Cs", "2a", 0, 0, 0], ["K", "2d", 0, 0.5, 0.5], ["K", "4g", 0, 0.332, 0], ["K", "4h", 0, 0.1619, 0.5], ["I", "4i", 0.2633, 0, 0.7426], ["I", "8j", 0.2385, 0.3255, 0.7406]], "relaxed_in": "r²SCAN+rVV10", "starting_structure": "a calculated one from the Alexandria database"}, "values": {"mean_charges_e": {"Cs": 0.8, "K": 0.83, "I": -0.83}, "mean_basin_volumes_Å3": {"Cs": 40.1, "K": 23.4, "I": 63.6}}, "ground_state": {"method": "r²SCAN+rVV10", "program": "our DFT code", "energy_above_hull_meV_per_atom": 16, "magnetic_order": "none"}, "run_times": {"this_property": ["Our DFT code, r²SCAN+rVV10 single point with Bader charges (12 atoms, 80 k-points): 30 s on 16 vCPUs (Intel Xeon)."]}}